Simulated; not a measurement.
{"formula": "BaNiPaSe4", "space_group": "P2_1/m", "property": "Bader charges", "method": {"name": "r²SCAN+rVV10, with Bader's analysis of the density", "program": "our DFT code", "known_error": "In our tests on over 100 crystals, our DFT code's and VASP's mean charges of an element differed by 0.01 e in the median, and by about 0.3 e at most, in perchlorates, where our DFT code's match a calculation with all the electrons."}, "notes": ["Sites are numbered by element in the order of the structure's list, and are given only where an element's atoms differ by 0.05 e or more.", "A Bader charge is not an oxidation state: in a salt it's usually smaller, and in an alloy it also counts how the atoms share the space.", "Our own script averages the atoms' charges, and gives any maximum of the density on a bond between two like atoms of a non-metal or metalloid to those atoms.", "Electrons between the atoms, as in an electride, count as an atom's unless the density has a maximum there.", "The values leave out spin–orbit coupling.", "The remaining notes are on the crystal's structure and ground state.", "Few compounds of Pa have been made, so a missing competing phase is likelier than usual.", "r²SCAN puts the filled 5f levels of protactinium too high and the empty ones too low, which can close a gap."], "values": {"mean_charges_e": {"Ba": 1.44, "Ni": 0.22, "Pa": 2.08, "Se": -0.94}, "charges_of_unlike_sites_e": {"Se1": -1.07, "Se2": -0.96, "Se3": -0.85}, "mean_basin_volumes_Å3": {"Ba": 26.2, "Ni": 12.9, "Pa": 20.0, "Se": 28.0}}, "structure": {"cell": {"a": 6.651, "b": 6.125, "c": 8.842, "beta": 108.06}, "sites": [["Ba", "2e", 0.2426, 0.25, 0.0552], ["Ni", "2e", 0.7586, 0.25, 0.6645], ["Pa", "2e", 0.2629, 0.25, 0.5596], ["Se", "2e", 0.5797, 0.25, 0.8568], ["Se", "2e", 0.5687, 0.25, 0.4021], ["Se", "4f", 0.0195, 0.511, 0.7149]], "relaxed_in": "r²SCAN+rVV10", "starting_structure": "a calculated one from the Alexandria database"}, "ground_state": {"method": "r²SCAN+rVV10", "program": "our DFT code", "energy_above_hull_meV_per_atom": 48, "magnetic_order": "none"}, "run_times": {"this_property": ["Our DFT code, r²SCAN+rVV10 single point with Bader charges (14 atoms, 270 k-points): 61 s on 16 vCPUs (Intel Xeon)."]}}